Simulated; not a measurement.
{"conductor": "IrAl (CsCl type)", "space_group": "Pm-3m (221)", "shape": "a free-standing wire along [111]", "atoms_in_the_bare_cut's_repeat": "Al5Ir5", "nominal_diameter_nm_at_r²SCAN's_lattice": 0.57, "series": ["The wires of IrAl (CsCl type) along [111]"], "about": "The ballistic conductance counts the channels that are open along the current, with the atoms at rest. It's the most that this perfect periodic structure could pass, with ideal contacts, and isn't a resistivity: a real line conducts far less once it's longer than a mean free path, and roughness can scatter its surface's states most.", "method": "Plane-wave PAW DFT in VASP, in r²SCAN, PBEsol, RPBE and PBEsol+SOC, at 450 eV, with the datasets Al and Ir, about 11 Å of vacuum and no dipole correction. The structure is r²SCAN's, and in PBEsol and RPBE it's scaled evenly to that method's own bulk volume, without being relaxed again. PBEsol+SOC adds spin–orbit coupling to PBEsol's converged potential, without further self-consistency. The self-consistent run, which gives the work function, has a Gaussian smearing of 0.06 eV, and k-points that span 60 Å or more. In its fixed potential we took the bands and their slopes at 52 k-points in r²SCAN, on a mesh that is 4 times as fine near the Fermi level. Our own script then continued each level linearly across its cell of that mesh, found the chemical potential at 300 K, and averaged the number of open channels over the electrons' energies. The bulk's values are calculated likewise, along the same direction. The nominal diameter and cross-section are those of a cylinder that holds the conductor's atoms at the bulk's mean volume for an atom. The excess energy is at 0 K, over as much of the bulk crystal as its atoms make. 1 fΩ m² is 10⁻¹⁵ Ω m², and one quantum is 77.5 µS.", "structure_found_by": "Of the round cuts of about this diameter through the crystal, we took the one that breaks the fewest bonds for its girth and keeps near the formula, by a count of bonds and not by DFT. It keeps r²SCAN's bulk lattice along its axis, in the shortest repeat. PBEsol relaxed all its atoms, both as cut and from a shaken start with no symmetry. The shaken one ended no lower, to within 5 meV, so r²SCAN then relaxed the other. Longer repeats and other packings weren't searched, so it needn't be the lowest form, and a real wire might reconstruct or break up. r²SCAN's relaxation has 0.1 eV of smearing, and k-points that span 40 Å or more. With those it also tried a start with parallel moments and one with mixed signs. No moment of 0.1 μB stayed that lowers the cell by 3 meV, so the final runs start with no spin. r²SCAN was also searched again with its final run's settings, from parallel and mixed moments, and the lowest settled state is taken if it's over 3 meV lower, in that method alone and with no further relaxation.", "tests": "Our sums gave free electrons' exact conductance within 1% in one, two and three dimensions, but they can miscount at a node or a small gap, usually upwards, unless the mesh there is very fine. Several metals' bulk conductances are within about 1% of those that a second code, our DFT code, gave by another method, and CoSi's and CuAl2's within 3%. A finer mesh moved most tested bulks' by at most about 1%. In six wires, of Cu, Ru, Mo, NiAl, CoSi and NbAs, a cutoff of 600 eV, 5 Å more vacuum or denser k-points in the self-consistent run moved r²SCAN's conductance by at most 1.3%, its excess energy by 0.2% and its work function by 0.09 eV (2%). Two other settings matter more. ", "lab_check": "The conductance hasn't been checked against measurements. The work functions missed our check, on 24 clean faces of ten elements, in films of 1.5 nm or more, against Derry, Kern and Worth's recommended values (as arXiv:1902.07811 quotes them). On average r²SCAN's were 0.28 eV (5.9%) off, PBEsol's 0.20 eV (4.2%) and RPBE's 0.41 eV (8.7%), mostly too low, where our mark was 5%. Their changes between faces were 38 to 43% off, against a mark of 35%, though about 89% had the right sign.", "doubts": ["Some of these results are doubtful; see the notes after them."], "results": {"r²SCAN": {"ballistic_conductance_along": {"[111]": {"in_quanta_of_2e2_over_h": 0.654, "per_area_of_the_cross_section_per_fOhm_m2": 0.196, "the_bulk's_per_fOhm_m2": 0.308, "over_the_bulk's": 0.635, "quanta_with_the_chemical_potential_shifted_by_eV": {"-0.2": 0.349, "-0.1": 1.62, "+0.1": 2.52, "+0.2": 2.95}, "conductivity_over_the_bulk's_if_all_states_had_one_lifetime": 0.163}}, "gap_eV": 0.09, "density_of_states_at_the_chemical_potential_per_eV_and_atom_of_the_conductor": 0.324, "the_bulk's_density_of_states": 0.181, "work_function_eV": 4.76, "excess_energy_eV_per_atom": 1.629, "excess_energy_per_nominal_surface_J_m2": 2.79}, "PBEsol": {"lengths_scaled_by": 0.9989, "ballistic_conductance_along": {"[111]": {"in_quanta_of_2e2_over_h": 0.888, "per_area_of_the_cross_section_per_fOhm_m2": 0.266, "the_bulk's_per_fOhm_m2": 0.325, "over_the_bulk's": 0.82, "quanta_with_the_chemical_potential_shifted_by_eV": {"-0.2": 0.949, "-0.1": 1.51, "+0.1": 2.71, "+0.2": 2.93}, "conductivity_over_the_bulk's_if_all_states_had_one_lifetime": 0.195}}, "gap_eV": 0.08, "density_of_states_at_the_chemical_potential_per_eV_and_atom_of_the_conductor": 0.505, "the_bulk's_density_of_states": 0.194, "work_function_eV": 4.81, "excess_energy_eV_per_atom": 1.665, "excess_energy_per_nominal_surface_J_m2": 2.86}, "RPBE": {"lengths_scaled_by": 1.0122, "ballistic_conductance_along": {"[111]": {"in_quanta_of_2e2_over_h": 0.787, "per_area_of_the_cross_section_per_fOhm_m2": 0.23, "the_bulk's_per_fOhm_m2": 0.325, "over_the_bulk's": 0.707, "quanta_with_the_chemical_potential_shifted_by_eV": {"-0.2": 0.557, "-0.1": 1.49, "+0.1": 2.67, "+0.2": 2.93}, "conductivity_over_the_bulk's_if_all_states_had_one_lifetime": 0.172}}, "gap_eV": 0.08, "density_of_states_at_the_chemical_potential_per_eV_and_atom_of_the_conductor": 0.442, "the_bulk's_density_of_states": 0.21, "work_function_eV": 4.62, "excess_energy_eV_per_atom": 1.371, "excess_energy_per_nominal_surface_J_m2": 2.29}, "PBEsol+SOC": {"lengths_scaled_by": 0.9989, "ballistic_conductance_along": {"[111]": {"in_quanta_of_2e2_over_h": 1.48, "per_area_of_the_cross_section_per_fOhm_m2": 0.443, "the_bulk's_per_fOhm_m2": 0.311, "over_the_bulk's": 1.43, "quanta_with_the_chemical_potential_shifted_by_eV": {"-0.2": 1.84, "-0.1": 1.74, "+0.1": 2.58, "+0.2": 2.75}, "conductivity_over_the_bulk's_if_all_states_had_one_lifetime": 0.411}}, "density_of_states_at_the_chemical_potential_per_eV_and_atom_of_the_conductor": 0.756, "the_bulk's_density_of_states": 0.198}}, "agreement_on_the_conductance_per_area": {"[111]": {"range_across_methods_as_percent_of_their_mean": 87, "it_is": "above the bulk's in some methods, and below it in others"}}, "inside_the_wire": {"about": "In r²SCAN. The shares of the conductance along [111] weigh each state by its projections on the atoms' spheres, which favour d orbitals.", "a_bond_joins_atoms_of_the_ideal_cut_within_A": 3.11, "percent_of_the_bulk's_bonds_lost": 46, "mean_change_in_a_bond's_length_percent": -2.8, "widest_distance_across_between_nuclei_A": 4.6, "percent_of_atoms_that_lost_a_bond": 100, "percent_of_the_conductance_on_those": 100}, "structure_in_r²SCAN": {"repeat_A": [[5.1858, 0.0, 0.0]], "currents'_directions": {"[111]": [1.0, 0.0, 0.0]}, "atoms_A": [["Ir", 0.0, 4.05, 5.972], ["Al", 2.593, 4.05, 6.035], ["Ir", 3.408, 5.206, 8.218], ["Al", 0.725, 5.155, 8.237], ["Ir", 1.778, 2.894, 8.218], ["Al", 4.46, 2.945, 8.237], ["Ir", 1.681, 6.258, 6.342], ["Al", 4.337, 6.364, 6.274], ["Ir", 3.505, 1.842, 6.342], ["Al", 0.849, 1.736, 6.274]]}, "notes_on_the_results": {"doubts": ["In r²SCAN, PBEsol and RPBE it has a gap, so only thermal carriers conduct, and their number is very unsure, as these functionals usually underestimate gaps. The work function is then counted from within that gap.", "In PBEsol+SOC the conductance changes by over half within 0.1 eV of the chemical potential, so a small error in the levels would move it much."]}, "run_times": ["r²SCAN relaxation of a bulk crystal, in VASP, 2 runs (2 atoms): 14 to 30 s each on 16 vCPUs (AMD EPYC, Intel Xeon).", "r²SCAN bands of a bulk crystal, in VASP (2 atoms): 259 s on 16 vCPUs (AMD EPYC).", "PBEsol relaxation of a bulk crystal, in VASP, 2 runs (2 atoms): 6 to 9 s each on 16 vCPUs (AMD EPYC, Intel Xeon).", "PBEsol bands of a bulk crystal, in VASP (2 atoms): 107 s on 16 vCPUs (AMD EPYC).", "RPBE relaxation of a bulk crystal, in VASP, 2 runs (2 atoms): 5 to 11 s each on 16 vCPUs (Intel Xeon).", "RPBE bands of a bulk crystal, in VASP (2 atoms): 81 s on 16 vCPUs (AMD EPYC).", "PBEsol bands with spin–orbit coupling of a bulk crystal, in VASP (2 atoms): 202 s on 16 vCPUs (Intel Xeon).", "PBEsol relaxation of a wire, in VASP, 2 runs (10 atoms): 106 to 130 s each on 16 vCPUs (AMD EPYC, Intel Xeon).", "r²SCAN relaxation of a wire, in VASP (10 atoms): 191 s on 16 vCPUs (AMD EPYC).", "r²SCAN single point of a wire, in VASP, 4 runs (10 atoms): 150 to 684 s each on 16 vCPUs (AMD EPYC, Intel Xeon).", "r²SCAN bands of a wire, in VASP (10 atoms): 423 s on 16 vCPUs (AMD EPYC).", "r²SCAN single point of a bulk crystal, in VASP (2 atoms): 53 s on 16 vCPUs (AMD EPYC).", "PBEsol bands of a wire, in VASP (10 atoms): 387 s on 16 vCPUs (AMD EPYC).", "PBEsol single point of a bulk crystal, in VASP (2 atoms): 33 s on 16 vCPUs (AMD EPYC).", "RPBE bands of a wire, in VASP (10 atoms): 272 s on 32 vCPUs (AMD EPYC).", "RPBE single point of a bulk crystal, in VASP (2 atoms): 32 s on 16 vCPUs (AMD EPYC).", "PBEsol bands with spin–orbit coupling of a wire, in VASP (10 atoms): 1,128 s on 16 vCPUs (AMD EPYC)."]}